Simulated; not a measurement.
{"formula": "AgInHfTe3", "space_group": "P2_1/m", "property": "relaxed structure and formation energy", "method": {"name": "r²SCAN+rVV10", "program": "dft"}, "notes": ["A learned potential took the relaxation's first steps, and DFT finished it. No distortion of lower symmetry was looked for, except any that an order of spins or orbitals brings, so the crystal may be unstable against one.", "The values with spin–orbit coupling rest on a further run, with no atom moved. All the others leave it out.", "The hull is built from a list of measured and predicted phases of these elements, in the same method. Most of those were relaxed by a learned potential and then loosely by DFT, which in a few left the potential's cell as it was.", "In our tests the cohesive energies of 22 transition metals missed by 0.4 eV per atom on average, and a compound carries its elements' errors in proportion.", "A label such as Te1 counts that element's sites, in the structure's order.", "Our list of phases has no other structure of this formula, so none was compared.", "r²SCAN+rVV10 puts Cu's and Ag's filled d levels too high, so such a compound's gap is typically 0.6 to 1.1 eV too narrow, and can close."], "caution": "Some of these results are doubtful; see the notes after them.", "values": {"formation_energy_eV_per_atom": -0.558, "energy_above_hull_meV_per_atom": 79, "cohesive_energy_eV_per_atom": 3.89, "band_gap_eV": 0.25, "gap_is_direct": false, "least_direct_gap_eV": 0.39, "density_g_per_cm3": 7.48, "volume_Å3_per_atom": 29.01, "magnetic_order": "none", "formation_energy_with_spin_orbit_eV_per_atom": -0.55, "band_gap_with_spin_orbit_eV": 0.19, "least_direct_gap_with_spin_orbit_eV": 0.34, "dimensions_of_bonding": 3, "is_polar": false, "nearest_neighbours_Å": {"Ag–Te": 2.76, "Hf–Te": 2.84, "In–Te": 3.36}, "neighbours": {"Ag": "4 Te (1 at 2.76, 2 at 2.85 and 1 at 2.91 Å), 2 Ag at 2.91 Å and 2 Hf at 3.29 Å [AgTe₄ tetrahedron, angles 93 to 119°]", "In": "7 Te at 3.36 to 3.69 Å [1 more Te at 4.26 Å]", "Hf": "6 Te at 2.84 to 2.96 Å and 2 Ag at 3.29 Å [HfTe₆ octahedron, angles 79 to 107°]", "Te1": "1 Ag at 2.76 Å, 2 Hf at 2.89 Å and 2 In at 3.49 Å", "Te2": "3 Hf (2 at 2.94 and 1 at 2.96 Å) and 2 In at 3.36 Å", "Te3": "1 Hf at 2.84 Å, 3 Ag (2 at 2.85 and 1 at 2.91 Å) and 3 In (2 at 3.41 and 1 at 3.69 Å)"}, "shortest_distances_of_other_pairs_Å": {"Ag–In": 3.96}, "lowest_mixture_of_other_formulas": [{"formula": "HfTe2", "space_group": "P-3m1", "share_of_atoms": 0.5, "formation_energy_eV_per_atom": -0.981, "structure_is_from": "the Materials Project"}, {"formula": "InTe", "space_group": "R3m", "share_of_atoms": 0.333, "formation_energy_eV_per_atom": -0.439, "structure_is_by_analogy": true}, {"formula": "Ag", "share_of_atoms": 0.167}], "energy_above_that_mixture_meV_per_atom": 79}, "structure": {"cell": {"a": 8.482, "b": 4.13, "c": 10.503, "beta": 108.89}, "sites": [["Ag", "2e", 0.0727, 0.25, 0.0995], ["In", "2e", 0.2618, 0.25, 0.7923], ["Hf", "2e", 0.6993, 0.25, 0.6695], ["Te", "2e", 0.0777, 0.25, 0.3633], ["Te", "2e", 0.5585, 0.25, 0.3721], ["Te", "2e", 0.7197, 0.25, 0.9444]], "relaxed_in": "r²SCAN+rVV10", "before_relaxation": {"source": "a calculated one from the Alexandria database", "space_group": "P2_1/m", "cell": {"a": 8.96, "b": 4.168, "c": 10.217, "beta": 108.66}, "sites": [["Ag", "2e", 0.0778, 0.25, 0.1009], ["In", "2e", 0.2283, 0.25, 0.7627], ["Hf", "2e", 0.6942, 0.25, 0.6709], ["Te", "2e", 0.101, 0.25, 0.3787], ["Te", "2e", 0.5482, 0.25, 0.3636], ["Te", "2e", 0.7343, 0.25, 0.9582]]}}, "notes_on_the_results": {"notes": ["With a gap as narrow as this crystal's, r²SCAN+rVV10 can put the wrong valley lowest, as it does in Ge.", "Through its 4 Te, Ag shares edges with 2 Ag, 3 In and 2 Hf, and corners with 2 Ag (Ag–Te–Ag 93°), 5 In and 1 Hf. Through its 7 Te, In shares faces with 2 In and 1 Hf, edges with 3 Ag, 2 In and 1 Hf, and corners with 5 Ag and 8 Hf. Through its 6 Te, Hf shares a face with 1 In, edges with 2 Ag, 1 In and 4 Hf, and corners with 1 Ag and 8 In.", "The formation energy is relative to fcc Ag, fcc In, hcp Hf and trigonal Te.", "No moments survive from a start with parallel spins.", "The band gap is indirect, from a point near k = (0.41, 0, −0.46) to a point near k = (0.11, 0, 0.12). The least direct gap lies at a point near k = (0.3, 0, −0.4). Here k is in the reciprocal axes of the conventional cell.", "Spin–orbit coupling changes the gap by at most a third, and on average narrows the direct gaps by under a third of the least one, so the bands are taken not to be inverted by it."], "on_the_method": {"known_error": "On compounds with a large volume per atom in our tests, it missed measured formation enthalpies by 0.06 eV per atom and volumes by 1.7% on average. Its competing phases and elements may have used any of our builds. Put on one zero, their energies agreed within 0.13 meV per atom in nine of ten, but about one magnetic run in fifty ended in another state."}}, "run_times": {"relaxation_and_ground_state": ["The learned potential PET-MAD, first guess at the structure, which DFT may not use (12 atoms): 19 s on 4 vCPUs (AMD EPYC).", "r²SCAN+rVV10 single point, 4 runs (12 atoms): from 10 s (36 k-points, light settings) to 21 s (30 k-points, spin-polarised) on 4 vCPUs (AMD EPYC), summing to 62 s.", "r²SCAN+rVV10 single point (12 atoms, 144 k-points): 14 s on 16 vCPUs (AMD EPYC).", "r²SCAN+rVV10 relaxation, 3 runs (12 atoms): from 10 s (60 k-points, 6 steps) to 25 s (48 k-points, 10 steps) on 16 vCPUs (AMD EPYC), summing to 47 s.", "r²SCAN+rVV10 single point with band energies, 5 runs (12 atoms, 60 k-points): from 9 s (bands at 42 k-points) to 20 s (bands at 121 k-points) on 16 vCPUs (AMD EPYC), summing to 63 s.", "r²SCAN+rVV10+SOC single point with band energies, 2 runs (12 atoms, 36 k-points): 18 s (with a search for the band edges over many further k-points) and 20 s (bands at 16 k-points) on 16 vCPUs (AMD EPYC).", "Together these used 49 vCPU-minutes."]}}